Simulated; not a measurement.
{"formula": "BaMoO3", "space_group": "P4/mmm", "property": "a calculation that gave no result", "of": {"calculation": "a search for hops corrected by DFT", "settings": {"ion": "O", "by": "vacancy", "directions": 1}}, "method": {"name": "a search for hops corrected by DFT, for the crystal as relaxed in r²SCAN+U (U = 2.7 eV on Mo)", "program": "UPET 0.3.1, and the DFT code"}, "notes": ["The remaining notes are on the crystal's structure and ground state.", "r²SCAN+U can choose the wrong magnetic order, or give one to a crystal that really has none.", "With a U, an order of the d orbitals can distort a crystal far more than it really does."], "caution": "The crystal's structure or ground state is in some doubt; see the notes after the results.", "structure": {"cell": {"a": 4.135, "c": 3.965}, "sites": [["Ba", "1a", 0, 0, 0], ["Mo", "1d", 0.5, 0.5, 0.5], ["O", "1c", 0.5, 0.5, 0], ["O", "2e", 0, 0.5, 0.5]], "relaxed_in": "r²SCAN+U (U = 2.7 eV on Mo)", "starting_structure": "a calculated one from the Materials Project"}, "ground_state": {"method": "r²SCAN+U", "program": "dft", "energy_above_hull_meV_per_atom": 20, "magnetic_order": "antiferromagnetic"}, "notes_on_the_results": {"notes": ["No barrier is given for O by vacancies, since two of the vacancy's supercells ended in different magnetic states, with net moments of 2.0 and 0.0 μB. The search ran in the learned potential PET-OMat, in a supercell of 80 atoms that repeats every 11.5 Å, with the crystal's lattice held. The vacancy is neutral, since the crystal is a metal. In PET-OMat the perfect supercell is slightly unstable: relaxed from small random shifts, its atoms end up to 0.04 Å from their sites, and its energy falls by 1.1 meV per atom, or 0.09 eV in all. The hops are those of the distorted supercell, with one of each kind standing for the rest. As the potential relaxes it, without DFT, the vacancy is lowest at O1. It is 0.29 eV higher at O2. Energies are counted from the vacancy's lowest form, and the potential's values, with the same correction for the cell's size, are in brackets. Those come from structures that the potential relaxed and DFT didn't. The vacancy's hop calculated in r²SCAN+U is one from O1 to O2, of 2.86 Å along ⟨101⟩, with its saddle at 1.08 eV (1.38). The potential's own energies, on structures that it relaxed and DFT didn't, give 1.38 eV. Taken as they stand, DFT's give a path in all three directions at 1.08 eV, which includes +0.01 eV for the cell's size, from structures that the potential relaxed and DFT didn't. That figure fails a check, so it may be far off, and doesn't count as a value. In the supercell the potential has 1.38 eV for the saddle that limits its own easiest path, and on the same structures, with no atom moved, a second potential, MACE-MPA-0, has 1.03 eV.", "The remaining notes are on the crystal's structure and ground state.", "The crystal's relaxation began in space group Pm-3m with 5 atoms in the primitive cell, and didn't keep that symmetry.", "The crystal lies 20 meV per atom above another structure of this formula, one built by analogy with a form of SrMoO₃, in space group P4/mmm too but with its atoms arranged differently.", "Against the structure on which the magnetic orders were first compared, the lowest one's relaxation strains the crystal by up to 3.0%.", "The Mo ions lie on a symmetry axis and, by a rough count from the net moment, may have their d level partly filled. Uniform strains that split it led to no clearly lower state, but only parallel spins, which gained nothing by it, were started from a Jahn–Teller distortion that alternates from ion to ion. So r²SCAN+U could have missed a gap that needs such a distortion, or an order of the orbitals or charges.", "The crystal comes out as a metal with its U, which suits insulators: a U favours moments, and an order of charges or orbitals that would open a gap can be missed."]}, "run_times": {"this_calculation": ["The learned potential PET-OMat, relaxations and nudged elastic bands for a vacancy's hops (79 atoms, at least 2 paths, minima and saddles relaxed again with 319 atoms): 2.1 min on 16 vCPUs (Intel Xeon).", "The learned potential PET-OMat, finite-difference Hessian to precondition DFT's steps, 2 runs (79 atoms): 70 s each on 4 vCPUs (AMD EPYC).", "r²SCAN+U single point, 11 runs (79 atoms, 75 k-points, spin-polarised): 2.8 to 12 min each on 16 vCPUs (AMD EPYC), summing to 75 min.", "Together these used 21 vCPU-hours."]}}